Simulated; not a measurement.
{"material": "amorphous Si₈₉La₁₁ oxynitride with 65% N", "nominal_atomic_percent": {"La": 4.46, "N": 38.66, "O": 20.82, "Si": 36.06}, "how_its_cells_were_made": "The learned potential PET-MAD-S 1.6 cooled 6 melts of about 100 atoms (starting temperature 3700 to 4300 K) at 81 to 95 K/ps, with its pressure corrected to DFT's, to 45% of their starting temperature, and then to 300 K in a few ps. VASP, in r²SCAN+rVV10 without spin, then relaxed each glass's atoms and volume at 0 K. Springs kept the hot anions from pairing. So fast a quench leaves more disorder than a real glass has, and the composition may really crystallise or unmix.", "cells": 6, "density": {"method": "The volume that VASP's r²SCAN+rVV10 gave after the learned potential's quench.", "known_error": "It was 4% from the measured density (root mean square) in 45 oxide glasses and dense films.", "g_per_cm3": 3.32}, "thermal_conductivity": {"method": "Calculated by the harmonic theory of Allen and Feldman, in r²SCAN+rVV10 without spin, by our plane-wave PAW DFT code. That relaxed each cell's atoms again at its volume, to 0.003 eV/Å, and found its force constants by perturbation theory, at 500 eV and Γ. They were interpolated to 4×4×4 wavevectors, with the long-ranged forces of the Born charges. A mode's diffusivity sums its couplings to the others by the heat flux, and we gave that sum's delta function a Gaussian's standard deviation of 1.6 to 1.7 meV, which is four spacings of the lower half of the modes. The modes have Bose–Einstein statistics, and the structure is frozen at every temperature. Anharmonicity, the long free paths of sound waves, any electrons' heat and a film's interfaces are left out.", "known_error": "It usually reads low, and it failed its check on films. For about 55 bulk oxide glasses at room temperature, it gave a median 0.8 of the measured value, and 0.65 to 1.1 for eight in ten. About a quarter of those were measured as diffusivities, which we multiplied by our own heat capacities. For 19 oxide and nitride films the median was 0.8 too, but that range was 0.5 to 1.6, and it predicted the changes between one laboratory's films no better than assuming none. In–Zn and In–Ga–Zn oxides read 0.45 to 0.75, and no oxide of Hf or Zr could be checked. Other temperatures are nearly unchecked, and the cold values can be much lower still, as Si₃N₄'s was at 100 K.", "numerical_tests": "In tests on three to fourteen oxide cells each, other k-points, a higher cutoff or HSE06 moved the value at 300 K by under 2%. Twice the atoms moved Al₂O₃'s by 2%, and SiO₂'s by −1 ± 8%. VASP's force constants, with our own sum, agreed within 3% in two cells.", "at_300_k_w_per_m_k": 1.0, "its_standard_error_over_the_cells": 0.02, "by_cell_at_300_k_w_per_m_k": {"1": 0.908, "2": 0.963, "3": 1.03, "4": 1.02, "5": 1.07, "6": 1.01}, "thermal_diffusivity_at_300_k_mm2_per_s": 0.516, "by_temperature_w_per_m_k": {"100 K": 0.38, "150 K": 0.603, "200 K": 0.774, "250 K": 0.902, "300 K": 1.0, "400 K": 1.13, "500 K": 1.21, "600 K": 1.27}}, "minimum_thermal_conductivity": {"method": "Cahill and Pohl's formula, for comparison, with the speeds of sound from Voigt's averages of VASP's r²SCAN+rVV10 elastic constants. For those a learned potential proposed how the ions follow a strain.", "known_error": "For about 75 oxides and nitrides, the value at 300 K was a median 1.0 times the measured one, and 0.7 to 1.6 for eight in ten. Such cells' Young's moduli average about a fifth under the measured ones, so the speeds are probably a tenth low.", "longitudinal_and_transverse_speeds_km_per_s": [7.65, 4.37], "at_300_k_w_per_m_k": 1.3, "at_high_temperature_w_per_m_k": 1.7}, "thermodynamics": {"method": "Our harmonic sums over the same r²SCAN+rVV10 modes of our DFT code, at constant volume.", "known_error": "They weren't checked against measurements. They leave out anharmonicity, expansion, the glass transition and the configurational entropy.", "heat_capacity_j_per_g_k": {"100 K": 0.175, "150 K": 0.298, "200 K": 0.408, "250 K": 0.504, "300 K": 0.584, "400 K": 0.703, "500 K": 0.782, "600 K": 0.835}, "vibrational_entropy_at_300_k_j_per_k_and_mole_of_atoms": 12.5, "zero_point_energy_mev_per_atom": 104.0}, "vibrations": {"method": "Our sums over the same harmonic r²SCAN+rVV10 modes and Allen–Feldman diffusivities of our DFT code, with the cells pooled. A participation ratio is 1 where all atoms share a mode's energy equally.", "known_error": "They weren't checked against measurements. In four cells of various glasses, VASP's wavenumbers agreed within about 5 cm⁻¹ (root mean square). So small a cell describes the lowest band poorly, and overstates a localised mode's participation ratio.", "columns": ["per cent of the modes", "their mean diffusivity in mm²/s", "per cent of the conductivity at 300 K", "their mean participation ratio at Γ", "per cent of the infrared intensity at Γ, by the Born charges of every cell"], "by_wavenumber_per_cm": {"0 to 100": [3.9, 0.71, 9.0, 0.06, 0.4], "100 to 200": [9.4, 0.681, 20.2, 0.36, 1.2], "200 to 300": [11.7, 0.64, 21.9, 0.47, 1.6], "300 to 400": [13.2, 0.579, 20.1, 0.47, 3.7], "400 to 500": [12.1, 0.487, 13.5, 0.46, 7.6], "500 to 600": [8.0, 0.372, 5.7, 0.41, 5.3], "600 to 700": [7.4, 0.298, 3.5, 0.33, 6.1], "700 to 800": [8.1, 0.227, 2.3, 0.3, 13.2], "800 to 900": [7.8, 0.199, 1.5, 0.23, 21.4], "900 to 1000": [7.2, 0.226, 1.2, 0.18, 19.3], "1000 to 1100": [6.1, 0.267, 0.9, 0.17, 12.7], "1100 to 1200": [4.0, 0.188, 0.3, 0.09, 5.3], "1200 to 1300": [0.9, 0.079, 0.0, 0.03, 1.8], "1300 to 1400": [0.2, 0.044, 0.0, 0.02, 0.4]}}, "dielectric_response": {"method": "Perturbation theory in r²SCAN+rVV10 by our DFT code, on a shifted 2×2×2 mesh, with the ions' part from the harmonic modes at Γ. One soft mode can dominate that part in a cell, so these are medians over every cell.", "known_error": "These weren't themselves checked against measurements. In 356 oxide cells both constants were a median 2% above those of a method in VASP, whose static constant erred by about 25% against measured oxides. That one was 1.6 to 1.8 times too high for five of nine films with much La or Zr, and only 0.4 to 0.6 of the four highest measured constants, those of Nb₂O₅, SrTa₂O₆, LaLuO₃ and a bismuth borate.", "electronic_dielectric_constant": 3.65, "static_dielectric_constant": 9.36, "mean_born_charges_e": {"La": 4.03, "N": -2.38, "O": -2.04, "Si": 3.23}}, "run_times": ["r²SCAN+rVV10 relaxation, perturbation theory with a field and Allen–Feldman sums in our DFT code, 6 runs (99 to 101 atoms): 340 to 468 s each on 16 vCPUs (AMD EPYC)."]}